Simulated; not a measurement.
{"formula": "Ba2EuBiO6", "space_group": "P-1", "property": "band gap", "method": {"name": "HSE06, without phonons or spin–orbit coupling", "program": "dft", "known_error": "We have no test on trivalent europium, whose empty 4f level may set the gap, and in our tests on three chalcogenides of divalent europium, whose gaps start from 4f levels, HSE06 was 1 to 1.5 eV narrower than the measured gap."}, "notes": ["Whether the gap is direct is judged in the zone of the magnetic cell, which is twice as large as the crystal's primitive cell and folds its bands.", "Spin–orbit coupling, which is left out, splits a partly filled f shell, and may change this gap markedly.", "The remaining notes are on the crystal's structure and ground state.", "The crystal's structure is within 0.1 Å of space group R-3.", "r²SCAN puts Eu's filled 4f levels too high, which narrows the gap of a compound of divalent Eu or closes it, and its volume can be 5% too small. It also binds trivalent Eu too weakly, by about 0.6 eV for each Eu atom beyond its usual error, in our test against measurement.", "r²SCAN can choose the wrong magnetic order, or give one to a crystal that really has none."], "caution": "The crystal's structure or ground state is in some doubt; see the notes after the results.", "values": {"band_gap_eV": 3.39, "gap_type": "indirect", "least_direct_gap_eV": 3.62, "band_gap_with_spin_orbit_eV": null}, "structure": {"cell": {"a": 6.092, "b": 6.095, "c": 6.096, "alpha": 60.7, "beta": 60.76, "gamma": 60.71}, "sites": [["Ba", "2i", 0.2509, 0.2511, 0.2519], ["Eu", "1a", 0, 0, 0], ["Bi", "1h", 0.5, 0.5, 0.5], ["O", "2i", 0.207, 0.3126, 0.7337], ["O", "2i", 0.2604, 0.7925, 0.6877], ["O", "2i", 0.315, 0.7376, 0.2049]], "relaxed_in": "r²SCAN", "starting_structure": "a guess, made by putting other elements into another crystal's structure, and relaxing or resizing it with learned potentials"}, "ground_state": {"method": "r²SCAN", "program": "dft", "energy_above_hull_meV_per_atom": 0, "band_gap_eV": 0.5, "band_gap_with_spin_orbit_eV": 0.46, "magnetic_order": "antiferromagnetic"}, "notes_on_the_results": {"notes": ["HSE06 with spin–orbit coupling isn't set up here for magnets. The change that the coupling makes in r²SCAN would leave a gap of 3.35 eV, but what it does to this partly filled shell there needn't hold in HSE06.", "The remaining notes are on the crystal's structure and ground state.", "The crystal's relaxation began in space group C2/m with 10 atoms in the primitive cell, and didn't keep that symmetry.", "Its Eu has a moment of about 6 μB, which marks it as trivalent, or nearly so. The real trivalent ion has no moment in its ground state, since its orbital moment, which is left out here, cancels its spin. r²SCAN also puts its one empty majority-spin 4f level at or just above the Fermi level, which closes any real gap or makes it far too narrow."]}, "run_times": {"this_property": ["HSE06 single point with band energies (20 atoms, 24 k-points, bands at 4 k-points, spin-polarised): 97 s on 16 vCPUs (Intel Xeon)."]}}